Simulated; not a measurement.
{"formula": "GeAsSe", "space_group": "Pnna", "property": "point defect", "of": {"defect": "I on Se's site"}, "method": {"name": "r²SCAN+rVV10 supercell at one k-point, searched from several starting structures in PBEsol, corrected for its size, and set against HSE06's band edges, with the energies of the states that are stable or nearly so from a larger supercell of 96 atoms", "program": "VASP 6.6.1, with our DFT code for the band edges and the permittivity, and pydefect 0.10.1 for the correction", "known_error": "Twenty donors' levels were 0.15 eV from measured ones on average, but the seven deeper than 0.1 eV were 0.4 off and the worst 1.4; formation energies were 0.5 eV off for Schottky and Frenkel pairs, nearly all in halides, and a like calculation of neutral oxygen vacancies was 0.8 eV off; those tests had no larger supercell."}, "notes": ["Charges from +1 to −1 were calculated, in a supercell of 48 atoms whose images lie 10.2 Å apart. There, at one mean-value k-point, away from Γ, VASP relaxed ten defect structures with PBEsol, and then, with r²SCAN+rVV10, the best at each charge that the defect held. A relaxation stops, often at its first step in the second functional, once it is predicted to gain under 4 meV more in the first or 8 meV in the second, and that gain is counted. One that runs out of steps may have up to 50 meV left. The size correction (after Kumagai and Oba) uses a static permittivity of 7.4 to 12.9 by axis.", "I₂ is taken as no richer than at 1000 K and 1 bar, and all else is at 0 K.", "Only the nearest neighbours are listed, so longer bonds may be left out.", "The remaining notes are on the crystal's structure and ground state.", "The gap in r²SCAN+rVV10 is typically 20 to 30% too narrow, by our tests."], "structure": {"cell": {"a": 5.085, "b": 10.188, "c": 11.907}, "sites": [["Ge", "4c", 0.25, 0, 0.2343], ["Ge", "4d", 0.7052, 0.25, 0.25], ["As", "8e", 0.0785, 0.5855, 0.8688], ["Se", "8e", 0.0716, 0.6566, 0.39]], "relaxed_in": "r²SCAN+rVV10", "starting_structure": "a measured one from the Crystallography Open Database"}, "values": {"host_band_gap_eV": 2.27, "stable_charges": [1, -1], "further_charges_may_be_stable": true, "transition_levels": [{"charges": "+1/-1", "above_valence_band_eV": 1.54, "below_conduction_band_eV": 0.72}], "formation_energy_with_fermi_level_at_valence_band_top_eV": {"+1": 0.45, "0": 2.06, "-1": 3.53}, "formation_energy_with_fermi_level_in_mid_gap_eV": 1.58, "growth_for_these_energies": {"favours_the_defect": "most", "chemical_potentials_from_elements_at_0_K_eV": {"I": -1.06, "Se": -0.5}, "in_equilibrium_with": ["I₂ gas at 1000 K and 1 bar", "solid GeAs from the Materials Project"]}, "capture_of_a_carrier": {"charge_before": -1, "captures": "hole", "zero_phonon_line_eV": 1.47, "relaxation_energy_eV": 0.29, "mean_phonon_energy_meV": 17, "huang_rhys_factor": 17.3, "classical_barrier_to_nonradiative_capture_eV": 1.23, "emission_peak_if_radiative_eV": 1.19, "emission_width_at_300_K_eV": 0.29}}, "ground_state": {"method": "r²SCAN+rVV10", "program": "our DFT code", "energy_above_hull_meV_per_atom": 0, "magnetic_order": "none"}, "notes_on_the_results": {"notes": ["Aligned by the mean electrostatic potential, HSE06's valence-band top lies 0.21 eV below r²SCAN+rVV10's, and its conduction-band bottom 0.25 eV above r²SCAN+rVV10's, whose gap is 1.81 eV with the supercell's settings. Unless it is said below, a deep level stays put while those edges move, so its depth changes by that edge's shift.", "With r²SCAN+rVV10, VASP also relaxed the states that are stable or nearly so in a larger supercell, of 96 atoms whose images lie 14.4 Å apart, and corrected them likewise. That changed their energies by 0.00 eV at +1, +0.03 eV at 0 and +0.08 eV at −1. The results include those changes, while the structures, the relaxation that follows a capture and any other state's energy are the first cell's. Counting from the valence-band top, the first cell alone gave (+1/−1) at 1.51 eV.", "The level (+1/−1) takes more than one electron at once, but there the charge 0 lies 0.07 eV higher, so near that a negative U isn't shown.", "At a charge of +1, it has 2 Ge at 2.63 to 2.73 Å, where Se had 2 Ge at 2.37 Å. At a charge of −1, it has 1 Ge at 2.55 Å, where Se had 2 Ge at 2.37 Å, and one Ge atom has moved 1.6 Å away from the defect's site.", "At a charge of −1 the defect can capture a hole from the valence-band top, which frees 1.47 eV. The atoms then move, by 4.2 amu^½ Å in mass-weighted distance, and give 0.29 eV to phonons, so the emission peaks at 1.19 eV. Of that relaxation, 0.03 eV is the correction for the cell's size, mostly for the ions' polarisation beyond it. The motion and its forces are only those within the cell. By the forces that set off that motion, the phonons' mean energy is 17 meV, and so the Huang–Rhys factor is 17. That makes the band 0.16 eV wide at half its height in the cold, and 0.29 eV at 300 K. The two states' parabolas cross 1.2 eV up, which is the classical barrier to capture without light. Any error in HSE06's gap passes into these energies. This capture is at the level (0/−1), 1.47 eV above the valence-band top and 0.80 eV below the conduction-band bottom. That isn't among the levels above, since the state at a charge of 0 misses being stable by 0.07 eV where it comes nearest. In that state, with one unpaired electron and 38% of the atoms' spin on one Ge, it has 1 Ge at 2.54 Å, where Se had 2 Ge at 2.37 Å, and one Ge atom has moved 1.3 Å away from the defect's site. Stiff modes rule the phonons' mean energy, so the Huang–Rhys factor is a lower bound. In our tests in GaN, this method's emission peaks were 0.15 to 0.9 eV too low."]}, "run_times": {"this_property": ["Our DFT code, r²SCAN single point (24 atoms, 16 k-points): 13 s on 4 vCPUs (AMD EPYC).", "Our DFT code, r²SCAN single point (24 atoms, 72 k-points): 9 s on 16 vCPUs (AMD EPYC).", "Our DFT code, r²SCAN single point with band energies, 3 runs (24 atoms, 16 k-points): from 11 s (bands at 36 k-points) to 13 s (bands at 52 k-points) on 16 vCPUs (AMD EPYC), summing to 36 s.", "Our DFT code, r²SCAN single point with band energies (24 atoms, 32 k-points, bands at 4 k-points): 28 s on 4 vCPUs (AMD EPYC).", "Our DFT code, HSE06 single point with band energies (24 atoms, 20 k-points, bands at 10 k-points): 6.6 min on 32 vCPUs (AMD EPYC).", "Our DFT code, r²SCAN DFPT Γ-point phonons, permittivity and Born charges with their ground state (24 atoms, 36 k-points, further k-points of its own for the field's response): 2.3 min on 16 vCPUs (AMD EPYC).", "pydefect, finite-size charge corrections, 12 runs: 2 to 3 s each on 4 vCPUs, summing to 28 s.", "Its runs, timed or not, include those on the perfect crystal, and any on an element, but not those behind its hull of competing phases."]}}